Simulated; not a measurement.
{"series": "Substitutes for Si, and its vacancy, at the perfect screw dislocation (glide set) in 3C-SiC", "what_changes": "the defect", "about": "These values are gathered from the members' own records, and the series may have further members that aren't given here. A pair of members is compared in the methods that have both. The methods disagree on it if two put it in opposite orders, each by more than any stated margin, and it's otherwise too close to tell if one is within that margin. Signs are counted likewise. A percentage is null where the mean size is within the margin. Agreement between methods doesn't show that they're right.", "quantities": [{"quantity": "the binding energy at the best place found, with the Fermi level at mid-gap unless a note says otherwise, in eV (positive for attraction)", "methods_and_checks": ["Plane-wave PAW DFT, on periodic arrays of dislocations 1 to 4 nm apart. r²SCAN relaxed the structures, and the other methods are single points. This kind of calculation missed its small check against measurements. In Si, r²SCAN binds neutral O 44% and neutral B 90% more strongly than measured, and neutral Au 53% more weakly, though measurements average over sites. A weaker check of sites, mostly against images of nitride alloys, passed with 9 of 10: in eight cases in GaN, AlN and diamond (four from one experiment) r²SCAN puts the solute on the observed side of the core, as its size alone would, and in GaN it picks the dislocation that gathers more Al, but not the one that gathers more Mg. Binding energies in other hosts, and the charge levels, are unchecked."], "members": [{"member": "vacancy", "note": "Its charge is +1 at the core and +2 in the perfect crystal. Its record lists doubts.", "r²SCAN": 2.85, "HSE06": 2.47, "dielectric-dependent r²SCAN hybrid": 2.94}, {"member": "Be", "note": "Its charge is 0 at the core and −1 in the perfect crystal.", "r²SCAN": 1.98, "HSE06": 2.28, "dielectric-dependent r²SCAN hybrid": 2.15}, {"member": "B", "note": "Its charge is +1 at the core and −1 in the perfect crystal. Its record lists doubts.", "r²SCAN": 2.16, "HSE06": 2.41, "dielectric-dependent r²SCAN hybrid": 2.35}, {"member": "C", "note": "Its charge is +1 at the core and 0 in the perfect crystal.", "r²SCAN": 1.74, "HSE06": 1.59, "dielectric-dependent r²SCAN hybrid": 1.86}, {"member": "N", "note": "Its charge is +1 at the core and +1 in the perfect crystal. The guest has left its site and is bonded to Si, as when it changes places with a neighbour, both at the core and in the perfect crystal. Its record lists doubts.", "r²SCAN": 2.0, "HSE06": 1.78, "dielectric-dependent r²SCAN hybrid": 2.1}, {"member": "Mg", "note": "Its charge is 0 at the core and −1 in the perfect crystal.", "r²SCAN": 1.89, "HSE06": 1.98, "dielectric-dependent r²SCAN hybrid": 1.98}, {"member": "Al", "note": "Its charge is −1 at the core and −1 in the perfect crystal.", "r²SCAN": 0.55, "HSE06": 0.56, "dielectric-dependent r²SCAN hybrid": 0.56}, {"member": "P", "note": "Its charge is +1 at the core and +1 in the perfect crystal.", "r²SCAN": 0.54, "HSE06": 0.49, "dielectric-dependent r²SCAN hybrid": 0.55}, {"member": "Sc", "note": "Its charge is 0 at the core and −1 in the perfect crystal.", "r²SCAN": 1.82, "HSE06": 1.87, "dielectric-dependent r²SCAN hybrid": 1.9}, {"member": "Ti", "r²SCAN": 1.02, "HSE06": 1.01, "dielectric-dependent r²SCAN hybrid": 1.03}, {"member": "V", "note": "Its charge is 0 at the core and +1 in the perfect crystal.", "r²SCAN": 0.97, "HSE06": 1.1, "dielectric-dependent r²SCAN hybrid": 1.18}, {"member": "Cr", "r²SCAN": 0.8, "HSE06": 0.78, "dielectric-dependent r²SCAN hybrid": 0.79}, {"member": "Fe", "note": "Its charge is 0 at the core and −1 in the perfect crystal.", "r²SCAN": 1.67, "HSE06": 1.54, "dielectric-dependent r²SCAN hybrid": 1.49}, {"member": "Ni", "note": "Its charge is 0 at the core and −1 in the perfect crystal.", "r²SCAN": 2.0, "HSE06": 1.86, "dielectric-dependent r²SCAN hybrid": 1.72}, {"member": "Cu", "r²SCAN": 2.13, "HSE06": 2.18, "dielectric-dependent r²SCAN hybrid": 2.11}, {"member": "Ga", "note": "Its charge is −1 at the core and −1 in the perfect crystal.", "r²SCAN": 0.57, "HSE06": 0.58, "dielectric-dependent r²SCAN hybrid": 0.58}, {"member": "Ge", "r²SCAN": 0.33, "HSE06": 0.32, "dielectric-dependent r²SCAN hybrid": 0.33}, {"member": "As", "note": "Its charge is +1 at the core and +1 in the perfect crystal.", "r²SCAN": 0.86, "HSE06": 0.81, "dielectric-dependent r²SCAN hybrid": 0.86}, {"member": "Nb", "note": "Its charge is +1 at the core and +1 in the perfect crystal.", "r²SCAN": 1.25, "HSE06": 1.25, "dielectric-dependent r²SCAN hybrid": 1.27}, {"member": "Mo", "note": "Its charge is +1 at the core and +1 in the perfect crystal.", "r²SCAN": 1.38, "HSE06": 1.31, "dielectric-dependent r²SCAN hybrid": 1.35}, {"member": "In", "note": "Its charge is 0 at the core and −1 in the perfect crystal.", "r²SCAN": 1.21, "HSE06": 1.21, "dielectric-dependent r²SCAN hybrid": 1.21}, {"member": "Sn", "r²SCAN": 0.93, "HSE06": 0.9, "dielectric-dependent r²SCAN hybrid": 0.92}, {"member": "Ta", "note": "Its charge is +1 at the core and +1 in the perfect crystal.", "r²SCAN": 1.22, "HSE06": 1.23, "dielectric-dependent r²SCAN hybrid": 1.24}, {"member": "W", "note": "Its charge is +1 at the core and +1 in the perfect crystal.", "r²SCAN": 1.39, "HSE06": 1.35, "dielectric-dependent r²SCAN hybrid": 1.38}], "agreement": {"margin": 0.03, "all methods": {"on_each_member's_sign": {"agree": 24, "disagree": 0}, "on_each_pair's_order": {"agree": 256, "disagree": 8, "too_close_to_tell": 12}}, "HSE06 against r²SCAN": {"on_each_member's_sign": {"agree": 24, "disagree": 0}, "on_each_pair's_order": {"agree": 259, "disagree": 5, "too_close_to_tell": 12}, "mean_difference": -0.0167, "mean_absolute_difference_as_percent_of_the_mean_size": 6.6, "mean_absolute_difference_in_changes_between_members_as_percent_of_their_mean_size": 19.9}, "dielectric-dependent r²SCAN hybrid against r²SCAN": {"on_each_member's_sign": {"agree": 24, "disagree": 0}, "on_each_pair's_order": {"agree": 259, "disagree": 5, "too_close_to_tell": 12}, "mean_difference": 0.0246, "mean_absolute_difference_as_percent_of_the_mean_size": 5.0, "mean_absolute_difference_in_changes_between_members_as_percent_of_their_mean_size": 14.7}}}]}